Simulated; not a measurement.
{"formula": "KNa(O2)3", "space_group": "P-1", "property": "magnetic ground state among collinear orders", "method": {"name": "r²SCAN", "program": "dft", "known_error": "On insulators without a U in our tests, it told rightly whether a magnet has a net moment or is an antiferromagnet in 124 of 135, missed measured ordered moments by 0.4 μB on average, and gave an order to 9 of 22 that really have none. Its competing phases and elements may have used any of our builds. Put on one zero, their energies agreed within 0.13 meV per atom in nine of ten, but about one magnetic run in fifty ended in another state."}, "notes": ["The moments are spins alone, and a site's is that within a sphere whose radius is about 0.4 of its atom's shortest bond.", "A label such as O1 counts that element's sites, in the structure's order.", "Where the moments lie on non-metals, the gap in r²SCAN can be far narrower than a hybrid functional's."], "caution": "Some of these results are doubtful; see the notes after them.", "values": {"magnetic_order": "antiferromagnetic", "kind_of_order_is_decided_in_this_method": true, "net_moment_μB_per_formula_unit": 0.0, "site_moments_μB": {"O1": [0.42, -0.42], "O2": [0.44, -0.44], "O3": [0.35, -0.35]}, "list_of_orders": [{"order": "the ground state's order (spins opposed in all of the O1–O2 pairs at 2.82 Å, all at 2.85 Å and all of the O1–O3 pairs at 2.97 Å)", "energy_meV_per_magnetic_atom": -11.5}, {"order": "spins opposed in all of the O1–O2 pairs at 2.82 Å, none at 2.85 Å and none of the O1–O3 pairs at 2.97 Å", "energy_meV_per_magnetic_atom": -6.8}, {"order": "spins opposed in all of the O1–O2 pairs at 2.82 Å, all at 2.85 Å and none of the O1–O3 pairs at 2.97 Å", "energy_meV_per_magnetic_atom": -5.6}, {"order": "parallel spins", "energy_meV_per_magnetic_atom": 0}]}, "structure": {"cell": {"a": 4.288, "b": 4.648, "c": 6.133, "alpha": 86.48, "beta": 84.87, "gamma": 71.22}, "sites": [["K", "1a", 0, 0, 0], ["Na", "1h", 0.5, 0.5, 0.5], ["O", "2i", 0.1572, 0.1803, 0.592], ["O", "2i", 0.1774, 0.1824, 0.3838], ["O", "2i", 0.446, 0.4525, 0.9162]], "relaxed_in": "r²SCAN", "starting_structure": "a calculated one from the Alexandria database"}, "ground_state": {"method": "r²SCAN", "program": "dft", "energy_above_hull_meV_per_atom": 19}, "notes_on_the_results": {"notes": ["By their coarse meshes of k-points, the list's energies can be several meV off.", "Started from a learned potential's guess instead, DFT relaxes the crystal into another form, with space group P-1 and 14.22 Å³ per atom, which is 18 meV per atom lower. That form is antiferromagnetic, with moments of up to 0.43 μB within atomic spheres.", "Another structure of this formula, one from Alexandria in space group P-1 too, with much the same sites, lies 18 meV per atom below the crystal.", "Spins are parallel out to 2.80 Å, and opposed in all of the O1–O2 pairs at 2.82 Å and in all at 2.85 Å.", "This is the lowest state found from 39 collinear starts. The list's distances and energies, per O, are from rougher runs with fewer k-points, on one structure close to the final one. With the two compared states relaxed and with the full k-points, this state lies 6.9 meV per O below parallel spins. The list leaves out further states, from −3.5 up."]}}